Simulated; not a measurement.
{"formula": "Sr6ZrO8", "space_group": "Fm-3m", "property": "point defect", "of": {"defect": "interstitial O"}, "method": {"name": "r²SCAN supercell at one k-point, searched from several starting structures in PBEsol, relaxed in VASP, given its energies by single points in our DFT code, corrected for its size, and set against HSE06's band edges", "program": "VASP 6.6.1 for the supercells' structures, with our DFT code for their energies, our DFT code for the band edges and the permittivity, and pydefect 0.10.1 for the correction", "known_error": "This sort of defect wasn't checked systematically, but donors' levels deeper than 0.1 eV were 0.4 eV from measured ones on average, and anion vacancies' 0.6 eV; formation energies were 0.5 eV off for Schottky and Frenkel pairs, nearly all in halides, and a like calculation of neutral oxygen vacancies was 0.8 eV off. All those tests but the oxygen vacancies' had VASP's energies for the supercells, and not our DFT code's. The cells weren't relaxed again in our DFT code, which would usually change the energies only slightly. A capture's relaxation and emission peak are more sensitive to that."}, "notes": ["The remaining notes are on the crystal's structure and ground state.", "The gap in r²SCAN is typically 20 to 30% too narrow, by our tests."], "caution": "Some of these results are doubtful; see the notes after them.", "structure": {"cell": {"a": 10.145}, "sites": [["Sr", "24d", 0, 0.25, 0.25], ["Zr", "4a", 0, 0, 0], ["O", "8c", 0.25, 0.25, 0.25], ["O", "24e", 0.211, 0, 0]], "relaxed_in": "r²SCAN", "starting_structure": "a calculated one from the Alexandria database"}, "values": {"host_band_gap_eV": 5.3, "stable_charges": [1, 0, -1, -2], "transition_levels": [{"charges": "+1/0", "above_valence_band_eV": 0.81, "below_conduction_band_eV": 4.49}, {"charges": "0/-1", "above_valence_band_eV": 3.01, "below_conduction_band_eV": 2.29}, {"charges": "-1/-2", "above_valence_band_eV": 3.47, "below_conduction_band_eV": 1.83}], "formation_energy_with_fermi_level_at_valence_band_top_eV": {"+1": 0.47, "0": 1.28, "-1": 4.29, "-2": 7.75}, "formation_energy_with_fermi_level_in_mid_gap_eV": 1.28, "growth_for_these_energies": {"favours_the_defect": "most", "chemical_potentials_from_elements_at_0_K_eV": {"O": -1.1}, "in_equilibrium_with": ["the phases into which the crystal would decompose, in its place", "O₂ gas at 1000 K and 1 bar"]}, "opposite_growth": {"chemical_potentials_from_elements_at_0_K_eV": {"O": -5.95}, "in_equilibrium_with": ["the phases into which the crystal would decompose, in its place", "elemental Sr", "solid SrO from the Materials Project"], "adds_to_formation_energy_eV": 4.85}, "unpaired_electrons": {"+1": 1, "0": 0, "-1": 1, "-2": 0}, "capture_of_a_carrier": {"charge_before": -1, "captures": "hole", "zero_phonon_line_eV": 3.01, "relaxation_energy_eV": null, "mean_phonon_energy_meV": null, "huang_rhys_factor": null, "classical_barrier_to_nonradiative_capture_eV": null, "emission_peak_if_radiative_eV": null, "emission_width_at_300_K_eV": null}}, "ground_state": {"method": "r²SCAN", "program": "our DFT code", "energy_above_hull_meV_per_atom": 19, "magnetic_order": "none"}, "notes_on_the_results": {"notes": ["Charges from +2 to −2 were calculated, in a supercell of 60 atoms whose images lie 10.1 Å apart. There, at one mean-value k-point, away from Γ, VASP relaxed 16 defect structures with PBEsol, and then, with r²SCAN, the best at each charge that the defect held. A relaxation stops, often at its first step in the second functional, once it is predicted to gain under 4 meV more in the first or 8 meV in the second, and that gain is counted. One that runs out of steps may have up to 50 meV left. The size correction (after Kumagai and Oba) uses a static permittivity of 13.7.", "Aligned by the mean electrostatic potential, HSE06's valence-band top lies 0.74 eV below r²SCAN's, and its conduction-band bottom 0.24 eV above r²SCAN's, whose gap is 4.32 eV with the supercell's settings. Unless it is said below, a deep level stays put while those edges move, so its depth changes by that edge's shift.", "The formation energies and levels are from single points in our DFT code with r²SCAN, at the same k-point, on the structures that VASP relaxed: the perfect cell's and the defect's at charges of +2, +1, 0, −1 and −2. The elements' energies are our DFT code's too, as the chemical potentials are. The structures, the spins, the orbitals that decide which states count and the relaxation that follows a capture are VASP's. So are r²SCAN's own gap and band edges above, and the energy by which the perfect crystal traps a carrier, which therefore compares only roughly with the energies here.", "At a charge of −2, it has 3 Sr at 2.31 Å and 3 O at 2.70 Å. At a charge of −1, with one unpaired electron and 76% of the atoms' spin on one O, it has 2 O at 2.35 to 2.52 Å and 2 Sr at 2.42 to 2.78 Å. At a charge of 0, it has 1 O at 1.50 Å. At a charge of +1, with one unpaired electron and 66% of the atoms' spin on two O, it has 1 O at 1.40 Å.", "These energies put the crystal 19 meV per atom above its competing phases of other formulas, which is within the functional's error, so it is taken as level with them, which narrows the chemical potentials' range or fixes them. From its element at 0 K, whatever else that would form, it costs 1.10 eV less.", "At a charge of −1 the defect can capture a hole from the valence-band top, which frees 3.01 eV. The energy that the atoms then give to phonons is uncertain, since before they move the captured carrier may lie partly in a band, so it isn't given, and nor is what follows from it. Any error in HSE06's gap passes into these energies. The hole is taken from its band's edge, though by this method it first traps itself in this crystal, by 0.62 eV, which would lower the zero-phonon line by as much.", "With the Fermi level at the valence-band top, the formation energy is 1.70 eV at a charge of +2. By these runs that charge is never stable, and in a larger cell the defect may not keep it.", "O₂ is taken as no richer than at 1000 K and 1 bar, and all else is at 0 K. With the Fermi level less than 1.42 eV below the conduction-band bottom its energy is below zero, so it would form until it had pushed the Fermi level back.", "By this method, the last hole at a charge of +1 is bound hardly more deeply, if at all, than one that traps itself in the perfect crystal, which gains 0.62 eV with its self-interaction avoided. So it may belong or pass to the host, and that charge may not be stable. Each charge's spin was chosen at a k-point that splits degenerate levels, and in PBEsol unless another came close there, so a higher one may be the true one. Only its likeliest places were calculated, so a lower one may have been missed. Only the nearest neighbours are listed, so longer bonds may be left out. HSE06 often makes so wide a gap too narrow, by a few tenths of an eV or, in the widest, by over 2 eV, so levels may lie further from one edge or both than is given, and one just inside the true gap may be missed. The edges' error also passes into the formation energies of charged states, and of those with a shallow or localised carrier."]}, "run_times": {"this_property": ["Our DFT code, r²SCAN single point, 7 runs: from 7 s (15 atoms, 4×4×4 k-mesh) to 65 s (61 atoms, 1 k-point, spin-polarised, charged cell) on 4 vCPUs (Intel Xeon), summing to 3.1 min.", "Our DFT code, HSE06 single point with band energies (15 atoms, 3×3×3 k-mesh, bands at 1 k-point): 19 s on 16 vCPUs (AMD EPYC).", "Our DFT code, r²SCAN single point with band energies (15 atoms, 4×4×4 k-mesh, bands at 4 k-points): 6 s on 4 vCPUs (Intel Xeon).", "Our DFT code, r²SCAN DFPT Γ-point phonons, permittivity and Born charges with their ground state (15 atoms, 4×4×4 k-mesh, further k-points of its own for the field's response): 73 s on 4 vCPUs (AMD EPYC 9R45).", "pydefect, finite-size charge corrections, 16 runs: 2 s each on 4 vCPUs, summing to 32 s.", "Its runs, timed or not, include those on the perfect crystal, and any on an element, but not those behind its hull of competing phases."]}}